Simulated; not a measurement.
{"formula": "CoSe2", "space_group": "Pnnm", "property": "magnetic moments under pressure", "method": {"name": "r²SCAN, from cells of slightly less and more volume with the shape and atoms relaxed, at 0 K", "program": "dft", "known_error": "In our tests of r²SCAN on three strongly magnetic metals, the net moment's fall with pressure was within 12% of the measured one in two of them, but three times too small in YFe₂, and in 29 crystals whose d ln m/d ln V was 1 or more, another meta-GGA found no magnetic order in half, and typically differed by a factor of two in the rest."}, "notes": ["The remaining notes are on the crystal's structure and ground state.", "Without a U, r²SCAN can turn an insulating sulfide or selenide with moments into a metal, as r²SCAN did GaV₄S₈ in our tests, though most such metals had no gap in HSE06 either.", "r²SCAN can give a metal moments that are too large, or that the real one lacks, and can choose the wrong order."], "structure": {"cell": {"a": 4.859, "b": 5.875, "c": 3.659}, "sites": [["Co", "2a", 0, 0, 0], ["Se", "4g", 0.2055, 0.3749, 0]], "relaxed_in": "r²SCAN", "starting_structure": "a calculated one from the Materials Project"}, "values": {"log_moment_slope_with_log_volume": 1.2, "hydrostatic_bulk_modulus_GPa": 99.0}, "ground_state": {"method": "r²SCAN", "program": "dft", "energy_above_hull_meV_per_atom": 0, "magnetic_order": "ferromagnetic"}, "notes_on_the_results": {"notes": ["With 2% less and more volume (steps of 0.02 in ln V), and the shape and atoms relaxed, in the same magnetic order, the pressure changes by +2.08 and −1.88 GPa, which is a bulk modulus of 99.0 GPa. Each 1% of volume changes a by 0.29%, b by 0.34% and c by 0.38%.", "The integral of the spin density's size, which is 0.44 μB per atom, changes by −2.29% when squeezed and by +2.52% when stretched, so d ln m/d ln V is 1.20. The net moment doesn't change."]}, "run_times": {"this_property": ["r²SCAN relaxation in a fixed cell, 6 runs (6 atoms, 840 k-points, spin-polarised): from 12 s (1 step) to 35 s (3 steps) on 16 vCPUs, summing to 2.1 min."]}}